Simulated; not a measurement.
{"formula": "Ta2O5", "space_group": "C2/c", "property": "point defect", "of": {"defect": "B on O's site", "site": ["O", "8f", 0.1103, 0.4452, 0.975]}, "method": {"name": "DD-RSH-CAM supercell at one k-point, with the atoms relaxed from where r²SCAN left them after a search in PBEsol, and corrected for its size, with r²SCAN's changes of energy in a larger supercell of 168 atoms", "program": "VASP 6.6.1, with our DFT code for the band gap and the permittivities, and pydefect 0.10.1 for the correction", "known_error": "This sort of defect wasn't checked systematically, but donors' levels deeper than 0.1 eV were 0.4 eV from measured ones on average, and anion vacancies' 0.2 eV; those tests had no larger supercell and no relaxation in the hybrid. This method failed a later check on impurities of many sorts, though it would have passed without the cases in Ge. It missed 6 of 24 measured levels, and we allowed at most a fifth. With each missed one put at a band edge, it was off by 19% of the gap on average, and a guess of mid-gap by 28%. That leaves out 82 more, which it hadn't settled or hadn't been run for. Of the 17 in hosts other than Ge it missed 3, and was off by 14%, against that guess's 25%."}, "notes": ["The remaining notes are on the crystal's structure and ground state.", "In a wide-gap oxide of Ti, V, Nb, Ta, Mo or W, the gap in r²SCAN is typically 0 to 15% below the measured edge of absorption, by our tests."], "caution": "Some of these results are doubtful; see the notes after them.", "values": {"host_band_gap_eV": 5.71, "stable_charges": [3, 2, -2], "further_charges_may_be_stable": true, "transition_levels": [{"charges": "+3/+2", "above_valence_band_eV": 4.73, "below_conduction_band_eV": 0.97}, {"charges": "+2/-2", "above_valence_band_eV": 4.86, "below_conduction_band_eV": 0.85}]}, "structure": {"cell": {"a": 12.82, "b": 4.867, "c": 5.534, "beta": 103.83}, "sites": [["Ta", "8f", 0.1403, 0.2463, 0.2653], ["O", "4e", 0, 0.1032, 0.25], ["O", "8f", 0.1103, 0.4452, 0.975], ["O", "8f", 0.2049, 0.0707, 0.6276]], "relaxed_in": "r²SCAN", "starting_structure": "a calculated one from the Open Quantum Materials Database"}, "ground_state": {"method": "r²SCAN", "program": "our DFT code", "energy_above_hull_meV_per_atom": 0, "magnetic_order": "none"}, "notes_on_the_results": {"notes": ["Charges from +3 to −3 were calculated, in a supercell of 70 atoms whose images lie 9.7 Å apart. There, at one mean-value k-point, away from Γ, VASP relaxed 156 defect structures with PBEsol, and then, with r²SCAN, the best at each charge that the defect held. A relaxation stops, often at its first step in the second functional, once it is predicted to gain under 4 meV more in the first or 8 meV in the second, and that gain is counted. One that runs out of steps may have up to 50 meV left. The size correction (after Kumagai and Oba) uses a static permittivity of 20 to 47 by axis. Each of three sites of O had its own search through the charges. The numbers here are for the site O2, on which the defect costs least in r²SCAN, to within 0.05 eV, at a charge of 0.", "VASP then relaxed the perfect cell and eight of the defect's structures in DD-RSH-CAM, on the same lattice. The perfect cell's atoms moved by up to 0.07 Å, which gained 0.40 eV, and the defect's structures were given the same moves beforehand. The valence-band top is the perfect cell's highest level, moved by r²SCAN's step from its k-point to the true top. The gap of 5.71 eV is DD-RSH-CAM's by our DFT code on r²SCAN's structure, plus the 0.03 eV by which relaxing widened it at the cell's k-point. These values leave out spin–orbit coupling, which narrows the ground state's gap by 0.04 eV. DD-RSH-CAM's share of exact exchange falls from 100% at short range to 20% at long range, which is the inverse of the crystal's electronic permittivity, and is half way between at 0.3 Å. Where a band edge is made of d levels whose shell isn't full, DD-RSH-CAM's gap can be far too wide: by 1 to 3 eV in the monoxides from MnO to NiO (Liu et al., 2020, J. Phys.: Condens. Matter 32, 015502). In our tests it is 0.7 eV too wide in TiO₂, whose shell is empty, and in LiCoO₂, whose cobalt has no moment, it is 6.5 eV where HSE06 gives 4.2.", "With r²SCAN, VASP also relaxed the states that are stable or nearly so in a larger supercell, of 168 atoms whose images lie 12.8 Å apart, and corrected them likewise. That changed their energies by +0.25 eV at +3, +0.03 eV at +2, −0.02 eV at +1, +0.03 eV at 0, +0.02 eV at −1, +0.09 eV at −2 and +0.12 eV at −3. DD-RSH-CAM wasn't run in that cell, and its energies at those charges are given the same changes.", "As the Fermi level rises through the gap, the defect's charge goes from +3 to +2, then −2. (+3/+2) lies 4.73 eV above the valence-band top and 0.97 eV below the conduction-band bottom. (+2/−2) lies 4.86 eV above the valence-band top and 0.85 eV below the conduction-band bottom. It takes more than one electron at once (negative U), and there the charge +1 lies 0.34 eV higher, 0 lies 0.15 eV higher and −1 lies 0.26 eV higher.", "Counting from the valence-band top, the study from r²SCAN's energies, in HSE06's gap of 4.7 eV, has (+3/0) at 3.98 eV; (0/−2) at 4.16 eV. That puts (+3/0) 0.71 eV and (0/−2) 0.54 eV below HSE06's conduction-band bottom. That study's energy at a charge of 0 isn't plain r²SCAN's, whose self-interaction tends to spread a carrier. The trapped electron's energy is taken from its orbital, as calculated in the same structure without that carrier.", "At a charge of −2, with one unpaired electron and 74% of the atoms' spin on one Ta, it has 1 O at 1.41 Å and 1 Ta at 2.08 Å, where O had 2 Ta at 1.82 to 1.98 Å (of which 1 Ta is now 2.22 Å away), and lies 1.3 Å off the site. At a charge of +2, with one unpaired electron and 83% of the atoms' spin on one Ta, it has 2 O at 1.39 Å, where O had 2 Ta at 1.82 to 1.98 Å (of which 2 Ta are now 2.50 to 2.69 Å away), and lies 1.3 Å off the site, and one O atom has moved 0.7 Å towards the defect's site. At a charge of +3, it has 2 O at 1.36 to 1.39 Å, where O had 2 Ta at 1.82 to 1.98 Å (of which 2 Ta are now 2.23 to 2.75 Å away), and lies 1.6 Å off the site.", "At a charge of −3 it can rearrange, but the best such structure that was found misses being stable by 0.20 eV where it comes nearest: it has 2 Ta at 1.99 Å, where O had 2 Ta at 1.82 to 1.98 Å, and lies 0.8 Å off the site.", "The defect's own relaxation in DD-RSH-CAM gained 0.06 eV at +3, 0.53 eV at +2, 0.11 eV at +1, 0.14 eV at 0, 0.12 eV at −1, 0.15 eV at −2 and 0.08 eV at −3. With self-interaction taken out, the study in r²SCAN traps an electron 0.77 eV from the conduction-band bottom, at a charge of 0. Methods can differ by half an eV or more on such a carrier, even on one structure.", "The following capture's numbers are only for information, and aren't settled, since one of its two states isn't counted as stable. At a charge of −2 the defect can capture a hole from the valence-band top, which frees 4.60 eV. The atoms then move, by 3.1 amu^½ Å in mass-weighted distance, and give 0.79 eV to phonons, so the emission peaks at 3.81 eV. Of that relaxation, 0.30 eV is the correction for the cell's size, mostly for the ions' polarisation beyond it. The motion and its forces are only those within the cell. By the forces that set off that motion, the phonons' mean energy is 67 meV, and so the Huang–Rhys factor is 12. That makes the band 0.54 eV wide at half its height in the cold, and 0.58 eV at 300 K. The two states' parabolas cross 4.6 eV up, which is the classical barrier to capture without light. Any error in DD-RSH-CAM's gap passes into these energies. This capture is at the level (−1/−2), 4.60 eV above the valence-band top and 1.11 eV below the conduction-band bottom. That isn't among the levels above, since the state at a charge of −1 misses being stable by 0.26 eV where it comes nearest. In that state, it has 1 O at 1.42 Å and 1 Ta at 2.10 Å, where O had 2 Ta at 1.82 to 1.98 Å (of which 1 Ta is now 2.34 Å away), and lies 1.2 Å off the site.", "The levels on the other sites are only for information, and are from r²SCAN's energies in the first supercell, counted from HSE06's valence-band top. On O1 it costs 0.23 eV more in mid-gap, and has (+3/+2) at 3.89 eV; (+2/−2) at 4.11 eV; (−2/−3) at 4.22 eV. On O3 it costs 0.63 eV more in mid-gap, and has (+3/+2) at 3.92 eV; (+2/−1) at 4.02 eV; (−1/−3) at 4.24 eV.", "No charge more positive than +3 was calculated, though it may reach one, so a level may be missing. Only the nearest neighbours are listed, so longer bonds may be left out. An element's sites are numbered in the order in which the structure lists them.", "The functionals r²SCAN and DD-RSH-CAM agree that this defect can turn positive (a donor level) or negative (an acceptor level), but not on its charges: in r²SCAN it is stable at a charge of +3, 0 and −2; in DD-RSH-CAM at +3, +2 and −2. A level counts here however deep it is, and needn't dope the crystal. Further charges may be stable in each. The defect has no settled list of charges in HSE06. The one level that can be compared is (+3/0): r²SCAN and HSE06 put it 85% and 88% of the way up their gaps, and differ by 3% of the gap. Levels that aren't settled in HSE06 are left out of this comparison, and the functionals may differ more on those. These results aren't independent: each hybrid starts from r²SCAN's structures and spins and tries no other charge, and r²SCAN takes HSE06's band edges."]}, "run_times": {"this_property": ["Our DFT code, r²SCAN DFPT permittivity and Born charges with their ground state (14 atoms, 60 k-points, further k-points of its own for the field's response): 9 s on 16 vCPUs (Intel Xeon).", "Our DFT code, RPA@r²SCAN dielectric matrix at one q-point with its ground state (14 atoms, 6 k-points, 699 empty bands, 150 eV screening cutoff): 12 s on 16 vCPUs (AMD EPYC).", "Our DFT code, DD-RSH-CAM single point (14 atoms, 36 k-points): 28 s on 16 vCPUs (AMD EPYC).", "Our DFT code, DD-RSH-CAM's screened stand-in single point with band energies (14 atoms, 36 k-points, bands at 7 k-points): 66 s on 16 vCPUs (AMD EPYC).", "Our DFT code, r²SCAN single point (14 atoms, 60 k-points): 4 s on 4 vCPUs (AMD EPYC).", "Our DFT code, HSE06 single point with band energies (14 atoms, 36 k-points, bands at 7 k-points): 61 s on 16 vCPUs (AMD EPYC).", "Our DFT code, r²SCAN single point with band energies (14 atoms, 120 k-points, bands at 4 k-points): 8 s on 4 vCPUs (AMD EPYC).", "Our DFT code, r²SCAN DFPT Γ-point phonons, permittivity and Born charges with their ground state (14 atoms, 60 k-points, further k-points of its own for the field's response): 23 s on 16 vCPUs (AMD EPYC).", "pydefect, finite-size charge corrections, 186 runs: 2 to 5 s each on 4 vCPUs, summing to 7.9 min.", "Its runs, timed or not, include those on the perfect crystal, and the semilocal search for the defect's structures."]}}